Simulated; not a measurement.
{"formula": "TmPO4", "space_group": "I4_1/amd", "property": "the elastic constants, and the bulk, shear and Young's moduli", "method": {"name": "small strains, starting from the crystal as relaxed in MS2", "program": "VASP 6.6.1", "run_in": "MS2", "as_run": ["VASP strained the relaxed crystal, in MS2."], "by_quantity": ["bulk modulus: MS2, Hill's mean"], "in_general": "The cell is strained slightly along each independent direction, its atoms are relaxed, and the elastic constants are read from the stresses, in the ground state's own method and magnetic order. The moduli are Hill's means for a dense polycrystal at 0 K. They say how a perfect crystal gives at first, and nothing of when it yields or breaks. Our DFT code, VASP or ABINIT gives the forces and stresses, and our own scripts fit the constants to them. Outside our DFT code they also relax the atoms, and they correct VASP's stress for its cutoff.", "caveats": ["Our PAW files hold the 4f electrons of Tm in the core, as those of a trivalent ion, so its 4f moments and levels are left out unless a method treats that shell by name."]}, "notes": ["VASP strained the relaxed crystal, in MS2."], "caution": "Some of these results are doubtful; see the notes after them.", "values": {"bulk_modulus_in_GPa": 160, "shear_modulus_in_GPa": 71, "Young's_modulus_in_GPa": 186}, "structure": {"origin_choice": 2, "cell": {"a": 6.797, "c": 5.927}, "sites": [["Tm", "4a", 0, 0.75, 0.125], ["P", "4b", 0, 0.25, 0.375], ["O", "16h", 0, 0.0735, 0.2122]], "relaxed_in": "MS2", "starting_structure": "a measured one from the Crystallography Open Database"}, "notes_on_the_results": {"notes": ["Elastic constants in GPa (atoms relaxed under strains of about 1%, x along a and y in the plane of a and b): C₁₁ = 286, C₁₂ = 36.9, C₁₃ = 113, C₃₃ = 393, C₄₄ = 82.4, C₆₆ = 23.0.", "A polycrystal, by Hill's mean: bulk modulus 160 GPa, shear modulus 71.4 GPa, Young's modulus 186 GPa, Poisson's ratio 0.31. The crystal is so anisotropic that the mean is only a rough guide, since Reuss's and Voigt's bounds put the shear modulus between 58.4 and 84.3 GPa."]}, "run_times": {"this_calculation": ["The learned potential PET-OMat, finite-difference Hessian to precondition DFT's relaxation, 4 runs (12 atoms): 14 to 16 s each on 4 vCPUs (AMD EPYC), summing to 58 s.", "VASP, MS2 relaxation in a fixed cell for the elastic constants, 4 runs (12 atoms, 5×5×5 k-mesh, 3 steps): 1.7 to 3.0 min each on 16 vCPUs, summing to 9.1 min.", "Together these used 2.5 vCPU-hours."]}}